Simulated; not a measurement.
{"formula": "CsNaAg2Cl4", "space_group": "I222", "property": "effective masses", "method": {"name": "r²SCAN+rVV10 without spin–orbit coupling or phonons, as the bare bands' conductivity masses, averaged over each edge's carriers at 300 K", "program": "The DFT code and BoltzTraP2 26.3.1", "known_error": "In our tests against HSE06 with spin–orbit coupling, r²SCAN's mean masses were 8% off for the electrons of 12 semiconductors and 13% off for the holes of nine, which were mostly too light."}, "notes": ["A carrier's mass is the harmonic mean over directions.", "The distance to the next band is the least at one k-point, among the states within 0.1 eV of the edge.", "Coordinates of k are in the reciprocal axes of the conventional cell.", "The remaining notes are on the crystal's structure and ground state.", "r²SCAN+rVV10 puts Cu's and Ag's filled d levels too high, so such a compound's gap is typically 1 to 2 eV too narrow, and can close."], "values": {"electron_mass_mₑ": 0.63, "electron_masses_by_direction_mₑ": {"along a": 0.52, "along b": 0.58, "along c": 0.91}, "electron_density_of_states_mass_mₑ": 0.64, "effective_density_of_conduction_states_at_300_K_per_cm3": 1.3e+19, "conduction_bottom_at": "Γ", "distance_to_the_next_conduction_band_eV": 1.65, "hole_mass_mₑ": 0.91, "hole_masses_by_direction_mₑ": {"along b": 0.69, "along a": 0.88, "along c": 1.4}, "hole_density_of_states_mass_mₑ": 0.93, "effective_density_of_valence_states_at_300_K_per_cm3": 2.2e+19, "valence_top_at": "zone-boundary point k = (0, 0, 1)", "distance_to_the_next_valence_band_eV": 1.45}, "structure": {"cell": {"a": 7.087, "b": 7.644, "c": 8.439}, "sites": [["Cs", "2a", 0, 0, 0], ["Na", "2c", 0, 0, 0.5], ["Ag", "4j", 0, 0.5, 0.175], ["Cl", "8k", 0.2301, 0.1905, 0.3197]], "relaxed_in": "r²SCAN+rVV10", "starting_structure": "a calculated one from the Alexandria database"}, "ground_state": {"method": "r²SCAN+rVV10", "program": "dft", "energy_above_hull_meV_per_atom": 65, "magnetic_order": "none"}, "run_times": {"this_property": ["r²SCAN+rVV10 single point with band energies (8 atoms, 45 k-points, bands at 46 k-points): 23 s on 4 vCPUs (Intel Xeon).", "r²SCAN+rVV10 single point with band energies, 4 runs (8 atoms, 45 k-points): from 7 s (bands at 186 k-points) to 15 s (bands at 320 k-points) on 16 vCPUs, summing to 42 s.", "BoltzTraP2, band interpolation and Boltzmann transport (8 atoms, 2 bands, 328 irreducible k-points): 3 s on 4 vCPUs (Intel Xeon).", "Together these used 13 vCPU-minutes."]}}